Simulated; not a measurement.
{"formula": "CdGaAsS", "space_group": "R3m", "property": "band gap", "method": {"name": "HSE06, without phonons or spin–orbit coupling, but for the values that name the coupling", "program": "dft", "known_error": "In our tests on 150 semiconductors to which it gave 1 to 4 eV, HSE06 missed the measured gap by 0.3 eV on average, and was up to about 1 eV too narrow in ionic ones."}, "notes": ["In our tests on 16 gaps under 4 eV, HSE06 with the coupling was 0.2 eV narrower than measured on average, and it can be 1 eV narrower in an ionic crystal."], "structure": {"cell": {"a": 4.05, "c": 20.21}, "sites": [["Cd", "3a", 0, 0, 0], ["Ga", "3a", 0, 0, 0.4997], ["As", "3a", 0, 0, 0.8709], ["S", "3a", 0, 0, 0.3843]], "relaxed_in": "r²SCAN", "starting_structure": "a calculated one, made by putting other elements into a structure from the Materials Project or the Crystallography Open Database and relaxing it with the learned potential PET-OMat"}, "values": {"band_gap_eV": 1.4, "gap_type": "direct", "valence_top_at": "Γ", "conduction_bottom_at": "Γ", "least_direct_gap_eV": 1.4, "band_gap_with_spin_orbit_eV": 1.31}, "ground_state": {"method": "r²SCAN", "program": "dft", "energy_above_hull_meV_per_atom": 12, "band_gap_eV": 1.0, "magnetic_order": "none"}, "notes_on_the_results": {"notes": ["The gap with spin–orbit coupling is HSE06's, less the 0.09 eV that the coupling takes from the gap in r²SCAN on this structure."]}, "run_times": {"this_property": ["HSE06 single point (4 atoms, 196 k-points): 13 s on 16 vCPUs (AMD EPYC).", "r²SCAN+SOC single point with band energies (4 atoms, 108 k-points, with a search for the band edges): 23 s on 16 vCPUs (AMD EPYC).", "Together these used 9.6 vCPU-minutes.", "Of these, the runs added for a study of the band edges with spin–orbit coupling used 6.1 vCPU-minutes."]}}